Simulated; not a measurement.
{"formula": "CaH2P2O7", "space_group": "C2/c", "property": "dielectric response", "method": {"name": "r²SCAN perturbation theory, at 0 K", "program": "dft"}, "notes": ["Any group that turns in the real crystal, and would add to the static permittivity, is held here in one orientation.", "The indices and the reflectance, at normal incidence, hold well below the gap and above the vibrations, and the polarisability is by Clausius and Mossotti's relation. A single permittivity is a mean over directions, and the single index and the reflectance follow from the mean electronic permittivity. The principal indices are listed lowest first, and the birefringence is their spread.", "Tensors have x along a and y in the plane of a and b, and a Born tensor is that of the atom at its site's listed position, with a row for each direction of the field. An element's sites are numbered in the structure's order.", "The listed frequencies are harmonic, at Γ and transverse, with each degenerate set given once. Stability away from Γ wasn't calculated.", "The remaining notes are on the crystal's structure and ground state.", "The gap in r²SCAN is typically 20 to 30% too narrow, by our tests."], "caution": "Some of these results are doubtful; see the notes after them.", "structure": {"cell": {"a": 7.355, "b": 8.094, "c": 9.81, "beta": 100.97}, "sites": [["Ca", "4a", 0, 0, 0], ["H", "8f", 0.2138, 0.293, 0.1509], ["P", "8f", 0.1643, 0.3849, 0.6907], ["O", "4e", 0, 0.5252, 0.25], ["O", "8f", 0.0918, 0.24, 0.6049], ["O", "8f", 0.1949, 0.1728, 0.174], ["O", "8f", 0.2433, 0.0206, 0.8755]], "relaxed_in": "r²SCAN", "starting_structure": "a calculated one from the Materials Project"}, "values": {"static_permittivity": 5.93, "electronic_permittivity": 2.41, "ionic_permittivity": 3.53, "refractive_index": 1.55, "principal_refractive_indices": [1.515, 1.541, 1.597], "birefringence": 0.082, "reflectance_below_the_gap": 0.047, "electronic_polarisability_Å3_per_formula_unit": 10.9, "static_permittivity_tensor": [[5.66, 0, -0.19], [0, 7.05, 0], [-0.19, 0, 5.1]], "electronic_permittivity_tensor": [[2.36, 0, -0.03], [0, 2.55, 0], [-0.03, 0, 2.31]], "born_charges_e": [{"site": "Ca", "mean": 2.54, "tensor": [[2.47, 0.05, -0.02], [-0.15, 2.61, -0.11], [-0.07, -0.33, 2.54]]}, {"site": "H", "mean": 0.82, "tensor": [[0.33, -0.08, 0.01], [0.2, 1.75, -0.26], [-0.04, -0.29, 0.39]]}, {"site": "P", "mean": 3.38, "tensor": [[3.59, 0, -0.2], [0.43, 3.39, -0.3], [-0.12, 0.06, 3.17]]}, {"site": "O1", "mean": -1.65, "tensor": [[-2.65, 0, 0.82], [0, -1.16, 0], [0.7, 0, -1.14]]}, {"site": "O2", "mean": -1.54, "tensor": [[-1.15, -0.21, -0.1], [-0.33, -1.99, -0.52], [-0.17, -0.7, -1.47]]}, {"site": "O3", "mean": -1.49, "tensor": [[-1.13, 0.09, -0.51], [-0.05, -1.75, 0.39], [-0.4, 0.28, -1.58]]}, {"site": "O4", "mean": -1.63, "tensor": [[-1.55, 0.43, 0.41], [0.4, -2.12, -0.28], [0.43, -0.15, -1.21]]}], "infrared_active_frequencies_cm-1": [112, 117, 128, 132, 154, 160, 203, 210, 223, 250, 265, 286, 330, 363, 388, 391, 458, 470, 492, 526, 555, 588, 736, 862, 915, 915, 932, 947, 1098, 1103, 1220, 1229, 1287, 1308, 2771, 2832], "permittivity_that_each_adds": [0.06, 0.51, 0.02, 0.09, 0.16, 0.33, 0.15, 0.43, 0.04, 0.16, 0.07, 0.27, 0.06, 0.05, 0.03, 0.17, 0.12, 0.0, 0.02, 0.06, 0.06, 0.0, 0.04, 0.1, 0.02, 0.06, 0.0, 0.09, 0.08, 0.04, 0.01, 0.07, 0.04, 0.03, 0.09, 0.0], "other_optical_frequencies_cm-1": [93, 95, 122, 129, 142, 158, 171, 179, 258, 296, 350, 386, 391, 459, 467, 488, 538, 570, 587, 736, 865, 914, 931, 957, 965, 1100, 1154, 1216, 1232, 1293, 1314, 2765, 2826], "highest_polar_longitudinal_frequency_cm-1": 2923}, "measured": ["Measured on CaH2P2O7 (phase not stated): refractive index 1.578 (at 589 nm, in the basal plane).", "Measured on CaH2P2O7 (phase not stated): refractive index 1.518 (at 589 nm, along c)."], "ground_state": {"method": "r²SCAN", "program": "dft", "energy_above_hull_meV_per_atom": 0, "magnetic_order": "none"}, "notes_on_the_results": {"notes": ["Of the 3.53 that the ions add to the mean permittivity, 0.51 comes from the vibration at 117 cm⁻¹ (kinetic energy 61% O and 34% Ca), 0.43 from that at 210 cm⁻¹ (72% Ca and 22% O) and 0.33 from that at 160 cm⁻¹ (50% Ca, 35% O and 14% P). The polar vibrations' mean frequency, weighted by what each adds and taken over inverse squares, is 199 cm⁻¹.", "The lowest optical vibration's kinetic energy is 69% O and 30% P, and the highest one's 93% H.", "A proton lies in a short hydrogen bond, which harmonic vibrations describe poorly.", "The structure's symmetry forbids piezoelectricity."], "on_the_method": {"known_error": "In our tests against measurements, in r²SCAN, electronic permittivities of main-group and closed-shell compounds were typically 4% too high (65 crystals), and static ones under 20 were 4% off (85, mostly measured at room temperature), but no tested crystal was molecular or hydrogen-bonded."}}, "run_times": {"this_property": ["r²SCAN DFPT Γ-point phonons, permittivity and Born charges with their ground state (24 atoms, 30 k-points, further k-points of its own for the field's response): 35 s on 16 vCPUs (AMD EPYC)."]}}